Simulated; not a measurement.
{"formula": "NbFeSb", "space_group": "F-43m", "property": "point defect", "of": {"defect": "Fe vacancy"}, "method": {"name": "HSE06 supercell at one k-point, with the atoms held where r²SCAN left them after a search in PBEsol, and corrected for its size", "program": "VASP 6.6.1, with our DFT code for the band gap and the permittivities, and pydefect 0.10.1 for the correction"}, "notes": ["VASP then ran HSE06 on four of the defect's structures and on the perfect cell, with the atoms held. Those are the states that were stable in r²SCAN or might become so, and the hybrid hasn't tested any other charge. The valence-band top is the perfect cell's highest level, moved by r²SCAN's step from its k-point to the true top, and the gap of 1.3 eV is HSE06's by our DFT code. These values leave out spin–orbit coupling, which hardly changes the ground state's gap.", "Each charge's spin was chosen at a k-point that splits degenerate levels, and in PBEsol unless another came close there, so a higher one may be the true one.", "HSE06 may make the gap of a non-magnetic compound of Fe far too wide, as it does pyrite's by over 1 eV, so levels may lie nearer one edge or both than is given."], "caution": "Some of these results are doubtful; see the notes after them.", "structure": {"cell": {"a": 5.925}, "sites": [["Nb", "4a", 0, 0, 0], ["Fe", "4c", 0.25, 0.25, 0.25], ["Sb", "4b", 0.5, 0.5, 0.5]], "relaxed_in": "r²SCAN", "starting_structure": "a calculated one from the Materials Project"}, "values": {"host_band_gap_eV": 1.26, "stable_charges": null, "transition_levels": [{"charges": "+2/+1", "above_valence_band_eV": null, "below_conduction_band_eV": null}, {"charges": "+1/0", "above_valence_band_eV": null, "below_conduction_band_eV": null}]}, "ground_state": {"method": "r²SCAN", "program": "our DFT code", "energy_above_hull_meV_per_atom": 0, "magnetic_order": "none"}, "notes_on_the_results": {"notes": ["Charges from +4 to −2 were calculated, in a supercell of 48 atoms whose images lie 10.3 Å apart. There, at one mean-value k-point, away from Γ, VASP relaxed 15 defect structures with PBEsol, and then, with r²SCAN, the best at each charge that the defect held. A relaxation stops, often at its first step in the second functional, once it is predicted to gain under 4 meV more in the first or 8 meV in the second, and that gain is counted. One that runs out of steps may have up to 50 meV left. The size correction (after Kumagai and Oba) uses a static permittivity of 41.", "A charge of +3 or +4 isn't counted, since its last carriers are probably the band's own, which only so small a cell holds near the defect.", "As the Fermi level rises through the gap, the defect's charge seems to go from +4 to +3, then +2, then +1, then 0. (+4/+3) isn't settled: at a charge of +3, a further electron may well be held like the one before it, but this method can't show by how much. (+3/+2) isn't settled: at a charge of +3, a further electron may well be held like the one before it, but this method can't show by how much. (+2/+1) isn't settled: at a charge of +2, a further electron may well be held like the one before it, but this method can't show by how much. (+1/0) isn't settled: at a charge of +1, a further electron may well be held like the one before it, but this method can't show by how much. It isn't known whether the defect can turn negative.", "Counting from the valence-band top, the study from r²SCAN's energies, in the same gap, has (+4/+2) at 0.18 eV; (+2/+1) shallow, about 0.011 eV from the conduction-band bottom by a hydrogen-like model; (+1/0) shallow, under 0.01 eV from the conduction-band bottom by a hydrogen-like model. Not all of that study's levels are settled.", "At a charge of +4, with two unpaired electrons, its 4 nearest Nb (at first 2.57 Å away) move about 0.05 Å inwards, and its 4 nearest Sb (at first 2.57 Å away) move by under 0.05 Å on average.", "At a charge of +4 a carrier has a wide orbital, which in so small a cell gains up to 0.16 eV too much by exchange with itself, so it may be bound that much less.", "At a charge of +4 the host's own atoms have taken moments in the hybrid, which the runs without spin lack. That can make it far too stable, so these levels and energies can't be trusted. This method has missed carriers that trap themselves on low-spin Co in its oxides, so it may miss one on Fe here, and a level near a band edge may in truth be deeper.", "These further numbers aren't settled. By HSE06's own states, at +4, +3, +2 and +1, (+2/+1) lies 1.70 eV inside the valence band, (+4/+3) lies 0.11 eV inside the conduction band and (+3/+2) lies 3.44 eV inside the conduction band. A level so far inside a band says little of the defect, since one of its two states is then far from the lowest at its charge. The energy of so spread an electron depends on the cell. At its one k-point, the perfect crystal's lowest empty level lies 0.45 eV above the conduction-band bottom, and the electron gains up to 0.16 eV by exchange with itself.", "The remaining notes are on the crystal's structure and ground state.", "Without spin–orbit coupling, a narrow gap in r²SCAN of a compound of Sb, Te, Hg or Tl can be too wide as well as too narrow."], "on_the_method": {"known_error": "This sort of defect wasn't checked systematically, but donors' levels deeper than 0.1 eV were 0.3 eV from measured ones on average, and anion vacancies' 0.5 eV."}}, "run_times": {"this_property": ["Our DFT code, r²SCAN single point (3 atoms, 6×6×6 k-mesh): 4 s on 4 vCPUs (AMD EPYC).", "Our DFT code, HSE06 single point with band energies (3 atoms, 7×7×7 k-mesh, bands at 4 k-points): 35 s on 16 vCPUs (AMD EPYC).", "Our DFT code, r²SCAN single point with band energies (3 atoms, 7×7×7 k-mesh, bands at 4 k-points): 4 s on 4 vCPUs (AMD EPYC).", "Our DFT code, r²SCAN DFPT Γ-point phonons, permittivity and Born charges with their ground state (3 atoms, 432 k-points, further k-points of its own for the field's response): 15 s on 4 vCPUs (AMD EPYC).", "pydefect, finite-size charge corrections, 20 runs: 2 to 3 s each on 4 vCPUs (AMD EPYC), summing to 46 s.", "Its runs, timed or not, include those on the perfect crystal, and the semilocal search for the defect's structures."]}}